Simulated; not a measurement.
{"formula": "PtSi", "space_group": "Cmcm", "property": "electric field gradients and quadrupole couplings", "method": {"name": "r²SCAN", "program": "dft", "known_error": "These runs use's own PAW data, which differ from the ground state's."}, "notes": ["The gradients are for atoms at rest. Vzz is the tensor's principal value of largest size.", "Spin–orbit coupling is left out, which can move the gradients at and beside Pt. In our tests it moved some heavy elements' by next to nothing, and Bi's in Bi₂Se₃ by over half.", "We haven't compared a gradient at Pt with measurement, so the known error doesn't cover it."], "caution": "Some of these results are doubtful; see the notes after them.", "structure": {"cell": {"a": 3.233, "b": 8.591, "c": 4.631}, "sites": [["Pt", "4c", 0, 0.1002, 0.25], ["Si", "4c", 0, 0.8049, 0.25]], "relaxed_in": "r²SCAN", "starting_structure": "a calculated one from the Alexandria database"}, "values": {"sites": {"Pt": {"Vzz_1e21_V_per_m2": 45.2, "asymmetry": 0.16, "Vzz_axis": "along a"}, "Si": {"Vzz_1e21_V_per_m2": 3.52, "asymmetry": 0.85}}}, "ground_state": {"method": "r²SCAN", "program": "dft", "energy_above_hull_meV_per_atom": 73, "magnetic_order": "none"}, "notes_on_the_results": {"notes": ["By Löwdin's projections in the DFT code, Pt's d orbitals hold 8.96 electrons, and dxy + dx²−y² − (dxz + dyz)/2 − dz² is −0.12, with z along the axis of Vzz. These counts move charge from anions to cations, so they compare only between sites with like neighbours, and to about 0.03 electron. A positive imbalance makes Vzz more positive, but uneven p orbitals, which aren't counted, often outweigh it.", "The gradient at Pt is what is left of large parts that cancel.", "At Si, a coarser mesh of k-points may change the gradient by up to a quarter, or by 0.04 × 10²¹ V/m² where it is small.", "Where the asymmetry is near 1, Vzz's sign and axis say little.", "The remaining notes are on the crystal's structure and ground state.", "The crystal lies 73 meV per atom above another structure of this formula, a measured one (COD 2106969) in space group Pnma."]}, "run_times": {"this_property": ["r²SCAN single point with electric field gradients (4 atoms, 16,524 k-points): 2.3 min on 4 vCPUs (Intel Xeon).", "r²SCAN single point with electric field gradients on a coarser k-mesh as a check (4 atoms, 6,534 k-points): 45 s on 4 vCPUs (Intel Xeon).", "r²SCAN single point (4 atoms, 3,402 k-points): 27 s on 4 vCPUs (AMD EPYC).", "Together these used 14 vCPU-minutes."]}}